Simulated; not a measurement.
{"material": "amorphous Sn₇₈Ga₁₃Zn₉ oxide", "family": "amorphous oxide semiconductors", "design": {"base": "Sn", "second": "Zn", "second_percent": 9, "third": "Ga", "third_percent": 13, "fourth": null, "fourth_percent": 0}, "nominal_atomic_percent": {"Ga": 4.57, "O": 64.85, "Sn": 27.42, "Zn": 3.16}, "method": "One cell of this glass, which learned potentials quenched from the melt and DFT then relaxed. One cell's values scatter about the glass's. Springs kept the hot anions from pairing. So fast a quench leaves more disorder than a real glass has, and the composition may really crystallise or unmix. VASP then calculated the cells in r²SCAN+rVV10 at one k-point, without spin. A cell counts as relaxed if no force is over 0.15 eV/Å. A learned potential proposes how the ions follow a strain or a field, and directions in which it slides are pinned. That can leave one cell's modulus a fifth too high. The moduli are Voigt's averages, an upper bound. Neighbours are counted within 1.32 times the cation's usual distance to its three nearest anions, and their means are over the cations. The mean bond length averages each kind of bond's median. The formation energy is from the elements' crystals and molecules, whose runs had their own cutoff and k-meshes, with no correction. The electrons' responses are plain r²SCAN's. ε∞ is from our DFT code, by perturbation theory on a 3×3×3 mesh, with the cells as VASP had relaxed them. The ions' part of κ is VASP's, with Born charges from a finite field at one k-point. The spectrum is VASP's, of independent electrons on a 3×3×3 mesh, with the empty bands raised by HSE06's shift. Tauc's line is fitted where α is 30,000 to 200,000 per cm, and no gap is given where it ends well below the cells' lowest transitions. The index is at 633 nm, from our DFT code's ε∞, with that spectrum's dispersion.", "check_against_measurements": {"summary": "Against measurements on dense films and bulk glasses of oxides and oxynitrides, this method's mean error, and its root-mean-square error in a change, were: density 1% low and 5% (45 cases); Young's modulus 18% low and 21% (29 cases); index 1% high and 3% (34 cases); dielectric constant κ 3% low and 37% (76 cases); Tauc gap 13% low and 23% (31 cases, and 1 with no value). Over amorphous materials of all sorts, they were 1% high and 2% for 50 bond lengths, and 1% high and 13% for 53 coordination numbers. No formation energy or thermal conductivity was compared. Those cases had ε∞ from VASP's finite field at one k-point, so the index and κ with our DFT code's ε∞ haven't been compared with measurements.", "properties": {"density": {"bar": "met", "least_change_taken_as_resolved": "12%"}, "Young's modulus": {"bar": "missed, with an error in a change of 21% (23% among films), against a bar of 11% and 64% for predicting no change", "least_change_taken_as_resolved": "26%"}, "refractive index": {"bar": "missed, with an error in a change of 4.1% among films, against a bar of 3.5% and 19% for predicting no change", "least_change_taken_as_resolved": "7%"}, "dielectric constant κ": {"bar": "missed, with an error in a change of 37% (45% among films), against a bar of 15% and 90% for predicting no change", "least_change_taken_as_resolved": "57%"}, "mean bond length": {"bar": "missed, with an error in a change of 2.7% among films, against a bar of 2% and 22% for predicting no change", "least_change_taken_as_resolved": "4%"}, "mean coordination number": {"bar": "missed, with an error in a change of 13% (15% among films), against a bar of 10% and 69% for predicting no change", "least_change_taken_as_resolved": "17%"}}}, "atoms_in_the_cell": {"Ga": 4, "O": 63, "Sn": 27, "Zn": 3}, "density_g_per_cm3": 6.312, "youngs_modulus_gpa": 118.142, "mean_coordination": 5.647, "mean_bond_length_angstrom": 2.042, "formation_energy_ev_per_atom": -1.753, "static_dielectric_constant": 13.857, "refractive_index": 2.102, "bulk_modulus_gpa": 119.16, "shear_modulus_gpa": 44.256, "electronic_dielectric_constant": 4.202, "hse06_gap_between_levels_at_gamma_ev": 2.443, "failures": [], "structure_from_the_learned_potential": {"cubic_cell_side_angstrom": 10.738, "positions_angstrom": {"Ga": [[1.549, 10.148, 5.696], [5.514, 5.829, 8.135], [9.701, 1.772, 1.096], [10.047, 2.043, 6.986]], "O": [[8.449, 3.158, 7.1], [9.252, 5.908, 7.774], [7.31, 5.616, 9.618], [1.295, 4.452, 3.125], [3.161, 8.411, 2.523], [7.717, 4.416, 4.287], [9.515, 6.582, 5.395], [2.339, 8.637, 6.502], [8.58, 9.014, 3.289], [6.821, 8.017, 0.841], [0.598, 9.267, 1.382], [4.781, 6.009, 1.596], [3.257, 10.67, 4.813], [7.075, 7.005, 3.713], [9.126, 8.597, 8.803], [1.02, 1.251, 6.335], [5.516, 9.093, 2.946], [5.207, 3.608, 3.012], [1.898, 5.079, 5.901], [6.255, 3.551, 0.538], [6.388, 1.727, 8.471], [7.597, 8.39, 6.42], [3.877, 1.634, 9.893], [1.753, 6.203, 1.135], [7.915, 1.936, 2.457], [0.465, 3.398, 7.714], [8.751, 2.523, 10.362], [5.165, 1.043, 3.283], [1.791, 4.636, 9.829], [6.738, 9.897, 9.112], [9.317, 7.693, 0.381], [0.809, 7.055, 8.192], [0.767, 9.858, 3.989], [3.009, 3.802, 1.245], [8.879, 0.741, 7.793], [6.142, 2.531, 5.463], [9.675, 3.698, 1.914], [3.777, 6.665, 7.503], [3.712, 2.387, 7.056], [9.995, 5.001, 10.447], [6.046, 7.521, 8.647], [6.373, 5.398, 6.621], [2.683, 0.927, 2.04], [5.645, 0.094, 6.483], [1.39, 9.504, 9.328], [7.705, 5.543, 1.776], [4.615, 4.665, 9.229], [10.342, 9.541, 6.155], [10.153, 1.129, 2.854], [4.261, 5.691, 4.242], [4.131, 9.548, 8.452], [10.347, 6.648, 2.813], [9.401, 0.103, 0.019], [10.158, 3.973, 5.102], [0.693, 2.374, 0.571], [5.085, 8.222, 5.604], [7.595, 10.626, 4.926], [6.433, 0.735, 0.39], [9.257, 1.579, 5.266], [1.73, 7.113, 4.309], [3.64, 7.338, 10.244], [4.268, 9.823, 0.723], [2.982, 2.717, 4.584]], "Sn": [[3.479, 5.378, 10.734], [3.881, 10.314, 2.841], [0.222, 5.196, 8.677], [6.773, 8.832, 4.496], [8.235, 4.942, 6.222], [8.055, 4.334, 0.189], [2.0, 3.091, 6.37], [9.59, 7.881, 6.967], [7.308, 1.39, 6.539], [4.83, 7.983, 1.245], [3.373, 7.022, 5.565], [0.731, 4.373, 1.058], [9.556, 10.438, 4.381], [4.969, 0.013, 9.869], [3.273, 4.161, 3.252], [1.311, 7.717, 2.388], [0.377, 5.629, 4.559], [6.077, 2.104, 1.851], [10.47, 9.197, 10.304], [4.503, 1.465, 5.332], [5.814, 9.032, 7.363], [6.177, 5.321, 3.194], [7.669, 7.563, 9.821], [2.609, 8.127, 8.52], [9.067, 2.955, 3.722], [7.871, 0.877, 9.591], [8.508, 7.344, 2.21]], "Zn": [[1.025, 0.212, 2.389], [4.796, 2.842, 8.658], [2.513, 1.903, 0.373]]}}, "structure_relaxed_by_dft": {"cubic_cell_side_angstrom": 10.724, "positions_angstrom": {"Ga": [[1.547, 10.13, 5.68], [5.522, 5.806, 8.129], [9.69, 1.782, 1.089], [10.041, 2.019, 6.993]], "O": [[8.426, 3.144, 7.104], [9.243, 5.892, 7.755], [7.291, 5.631, 9.588], [1.293, 4.442, 3.131], [3.16, 8.399, 2.533], [7.706, 4.394, 4.278], [9.509, 6.586, 5.377], [2.338, 8.625, 6.492], [8.581, 8.999, 3.271], [6.8, 7.998, 0.837], [0.617, 9.263, 1.356], [4.774, 6.001, 1.599], [3.248, 10.657, 4.81], [7.069, 6.991, 3.717], [9.124, 8.598, 8.777], [1.019, 1.243, 6.315], [5.52, 9.082, 2.941], [5.207, 3.594, 3.011], [1.881, 5.073, 5.919], [6.233, 3.535, 0.523], [6.358, 1.683, 8.475], [7.59, 8.379, 6.413], [3.866, 1.624, 9.885], [1.74, 6.213, 1.146], [7.909, 1.934, 2.446], [0.465, 3.384, 7.719], [8.73, 2.527, 10.333], [5.169, 1.035, 3.296], [1.787, 4.645, 9.819], [6.754, 9.85, 9.121], [9.3, 7.686, 0.372], [0.804, 7.055, 8.186], [0.779, 9.805, 3.951], [3.01, 3.805, 1.244], [8.867, 0.722, 7.791], [6.134, 2.537, 5.476], [9.661, 3.704, 1.922], [3.77, 6.65, 7.497], [3.698, 2.378, 7.057], [9.973, 5.001, 10.43], [6.021, 7.514, 8.628], [6.37, 5.406, 6.591], [2.698, 0.943, 2.055], [5.637, 0.09, 6.464], [1.381, 9.506, 9.292], [7.686, 5.524, 1.77], [4.603, 4.654, 9.221], [10.331, 9.536, 6.129], [10.15, 1.123, 2.856], [4.253, 5.678, 4.241], [4.126, 9.543, 8.441], [10.327, 6.633, 2.807], [9.398, 0.102, 0.018], [10.14, 3.973, 5.107], [0.695, 2.387, 0.574], [5.067, 8.217, 5.586], [7.593, 10.612, 4.914], [6.434, 0.716, 0.403], [9.255, 1.574, 5.26], [1.737, 7.098, 4.311], [3.633, 7.337, 10.233], [4.257, 9.817, 0.722], [2.977, 2.724, 4.582]], "Sn": [[3.472, 5.381, 0.001], [3.881, 10.299, 2.849], [0.222, 5.193, 8.665], [6.767, 8.82, 4.491], [8.232, 4.922, 6.21], [8.026, 4.336, 0.168], [1.991, 3.086, 6.362], [9.58, 7.875, 6.949], [7.304, 1.377, 6.53], [4.813, 7.977, 1.246], [3.37, 7.009, 5.563], [0.717, 4.388, 1.066], [9.553, 10.42, 4.357], [4.973, 0.015, 9.855], [3.275, 4.158, 3.243], [1.297, 7.731, 2.409], [0.378, 5.624, 4.554], [6.067, 2.091, 1.848], [10.462, 9.18, 10.281], [4.496, 1.469, 5.327], [5.799, 9.019, 7.346], [6.171, 5.311, 3.198], [7.643, 7.595, 9.795], [2.606, 8.123, 8.506], [9.065, 2.946, 3.718], [7.868, 0.862, 9.586], [8.492, 7.327, 2.199]], "Zn": [[1.033, 0.224, 2.367], [4.781, 2.834, 8.657], [2.523, 1.925, 0.392]]}}, "run_times": ["r²SCAN response to a field in our DFT code, 4 runs (97 to 102 atoms): 26 to 32 s each on one H100."]}